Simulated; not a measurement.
{"material": "amorphous Ge₃₂As₁₂Se₂₈Te₂₈", "nominal_atomic_percent": {"As": 12.0, "Ge": 32.0, "Se": 28.0, "Te": 28.0}, "how_its_cells_were_made": "A learned potential (a NEP) cooled 6 melts of about 100 atoms (starting temperature 1200 K) at 0.7 K/ps, under 0.3 GPa, and another, PET-MAD, annealed them. VASP, in r²SCAN+rVV10 without spin, then relaxed each glass's atoms and volume at 0 K. The melts were cooled under a load, which was chosen to bring six trial glasses near their measured densities. So fast a quench leaves more disorder than a real glass has, and the composition may really crystallise or unmix.", "cell": "Number 2 of 6. One cell's values scatter about the glass's.", "atoms_in_the_cell": {"As": 12, "Ge": 32, "Se": 28, "Te": 28}, "structure": {"method": "A learned potential's quench, last relaxed in r²SCAN+rVV10 by our DFT code.", "cubic_cell_side_angstrom": 14.447, "positions_angstrom": {"As": [[9.22, 6.57, 13.28], [3.55, 14.41, 9.6], [7.63, 11.55, 4.81], [3.61, 6.17, 12.56], [5.1, 9.82, 2.97], [12.57, 10.41, 14.3], [0.59, 7.02, 11.17], [2.47, 0.63, 0.77], [0.18, 1.65, 0.31], [1.72, 7.65, 13.29], [0.54, 12.22, 13.91], [13.08, 3.99, 2.95]], "Ge": [[13.64, 3.63, 9.99], [0.16, 0.79, 11.83], [5.39, 12.73, 9.79], [10.35, 11.12, 7.86], [12.48, 4.83, 8.01], [8.33, 1.93, 11.13], [1.61, 13.02, 8.88], [6.8, 2.83, 4.17], [4.03, 10.57, 6.95], [8.06, 1.05, 0.21], [12.77, 10.0, 3.82], [10.45, 9.6, 0.79], [9.43, 2.74, 3.17], [14.15, 1.12, 7.65], [12.63, 8.16, 7.07], [6.1, 1.96, 8.06], [9.89, 10.12, 11.45], [9.35, 7.85, 4.18], [9.31, 4.09, 13.55], [7.86, 4.97, 6.74], [6.06, 13.19, 6.01], [9.19, 8.92, 8.01], [14.08, 1.73, 2.75], [11.38, 1.7, 5.5], [7.81, 4.97, 9.8], [2.05, 4.46, 2.97], [12.03, 4.18, 13.03], [4.41, 9.4, 10.99], [1.53, 9.89, 2.23], [4.85, 6.46, 3.55], [3.05, 7.71, 4.81], [7.26, 13.08, 2.98]], "Se": [[4.31, 8.18, 6.77], [13.39, 14.13, 14.02], [14.28, 6.64, 7.88], [7.86, 3.29, 1.09], [0.32, 4.78, 1.35], [1.53, 9.57, 4.59], [2.19, 9.76, 12.28], [1.03, 2.15, 9.37], [5.57, 11.61, 11.81], [4.01, 5.11, 1.8], [3.52, 9.01, 1.27], [12.12, 7.73, 4.77], [0.16, 4.72, 11.92], [11.31, 3.26, 1.53], [12.29, 2.2, 11.4], [5.57, 3.91, 9.18], [9.43, 3.07, 9.4], [9.57, 0.76, 12.8], [10.94, 7.46, 8.55], [7.21, 3.78, 12.18], [3.96, 12.08, 5.15], [7.85, 8.17, 6.25], [10.12, 12.09, 10.06], [0.98, 13.81, 6.68], [7.82, 2.34, 6.4], [10.51, 10.65, 2.9], [6.1, 11.18, 8.06], [10.77, 5.83, 11.59]], "Te": [[2.1, 1.95, 3.69], [2.9, 6.55, 10.02], [4.11, 2.35, 13.99], [8.63, 10.65, 13.67], [12.92, 10.73, 7.39], [2.11, 10.48, 8.66], [9.6, 5.09, 4.7], [13.65, 3.17, 6.11], [3.89, 0.94, 7.18], [11.68, 0.46, 7.94], [5.82, 0.23, 13.6], [10.54, 6.98, 1.07], [13.99, 13.0, 10.42], [1.02, 12.41, 2.07], [12.76, 14.34, 3.96], [5.31, 4.82, 5.58], [7.44, 0.05, 9.39], [12.4, 9.31, 11.94], [9.41, 14.02, 1.87], [6.81, 7.74, 2.47], [5.7, 11.75, 1.33], [1.47, 5.69, 5.18], [9.61, 12.83, 5.99], [2.52, 13.61, 12.97], [8.04, 8.68, 10.31], [5.48, 0.49, 3.63], [13.74, 8.62, 1.47], [5.57, 7.78, 12.9]]}}, "density": {"method": "The volume that VASP's r²SCAN+rVV10 gave after the learned potential's quench.", "known_error": "It was about 4% under the measured density in 32 chalcogenide glasses and films.", "g_per_cm3": 4.96}, "thermal_conductivity": {"method": "Calculated by the harmonic theory of Allen and Feldman, in r²SCAN+rVV10 without spin, by our plane-wave PAW DFT code. That relaxed the cell's atoms again at its volume, to 0.003 eV/Å, and found its force constants by perturbation theory, at 300 eV and Γ. They were interpolated to 4×4×4 wavevectors, with the long-ranged forces of the Born charges. A mode's diffusivity sums its couplings to the others by the heat flux, and we gave that sum's delta function a Gaussian's standard deviation of 0.36 meV, which is four spacings of the lower half of the modes. The modes have Bose–Einstein statistics, and the structure is frozen at every temperature. Anharmonicity, the long free paths of sound waves, any electrons' heat and a film's interfaces are left out.", "known_error": "It usually reads low, and it failed its check on changes. For about 35 chalcogenide glasses and films at room temperature, it gave a median of about 0.75 of the measured value, and 0.6 to 1.15 for eight in ten. Most bulk selenides read about 0.7, as did Ge₂Sb₂Te₅, the best-measured film, while one laboratory's films and two Te-rich glasses mostly read high. It followed the changes among bulk Ge–Ga–Se glasses, but among like tellurides it did worse than assuming none. Other temperatures are unchecked, and many such glasses soften or crystallise below 600 K.", "at_300_k_w_per_m_k": 0.15, "along_x_y_and_z_at_300_k_w_per_m_k": [0.141, 0.148, 0.161], "by_temperature_w_per_m_k": {"100 K": 0.137, "150 K": 0.145, "200 K": 0.148, "250 K": 0.149, "300 K": 0.15, "400 K": 0.151, "500 K": 0.151, "600 K": 0.151}}, "dielectric_response": {"method": "Perturbation theory in r²SCAN+rVV10 by our DFT code, on one shifted k-point, with the ions' part from the harmonic modes at Γ. One soft mode can dominate that part in a cell.", "known_error": "These weren't checked against measurements, and defect levels in a quenched cell's gap can inflate them. In 99 chalcogenide cells the electronic constant was a median 6% above that of a method in VASP, and the static one 9%.", "electronic_dielectric_constant": 11.2, "static_dielectric_constant": 18.2, "mean_born_charges_e": {"As": 0.8, "Ge": 2.26, "Se": -1.84, "Te": -1.09}}, "run_times": ["r²SCAN+rVV10 relaxation, perturbation theory with a field and Allen–Feldman sums in our DFT code (100 atoms): 1,099 s on 16 vCPUs (AMD EPYC)."]}